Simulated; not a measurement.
{"material": "VRh₃ on AlGaN₂(000-1)", "family": "contacts to nitride semiconductors", "design": {"semiconductor": "AlGaN2", "face": "(000-1)", "contact": "VRh3"}, "name": "VRh₃ on AlGaN₂(000-1)", "semiconductor": "AlGaN2", "semiconductor_face": "(000-1)", "contact": "VRh3", "contact_structure": "relaxed from COD 1523066", "contact_space_group": "Pm-3m", "spin": "none, so any magnetic order is left out", "terminating_element": null, "segregated_element": null, "method": "Periodic cells of alternating semiconductor and contact, each with two interfaces and its own orientation of the contact, which takes the strain. The learned potential PET-MAD chose each cell's endings and arrangement. Our DFT code then relaxed all but the semiconductor's middle in r²SCAN (PAW, 480 eV). A barrier joins r²SCAN's Fermi level to the bulk's HSE06 band edges through the electrostatic potential in that middle, with spin–orbit coupling in the valence edge. It is the named face's, and the interface energy is the mean of that face's and the opposite one's. The interface energy is against the bulk semiconductor and the strained contact, whose strain energy is the learned potential's, at the chemical potentials given, which are in the middle of any range that is left free, and against the pure element for any added atoms. That with no reservoir has each cell at the potentials that favour it least, of those that the two crystals allow with the difference between the two mixed elements held as given. A relaxation has settled once its forces are under 0.12 eV/Å and the next step promises under 0.03 eV, or once they are under 0.35 eV/Å and two steps have gained under 0.03 eV.", "check_against_measurements": {"summary": "This method failed its comparison with measurements on such contacts. Against published electron barriers of 13 contacts on GaN and AlN, it was 1.16 eV off (root mean square), though studies of n-type and p-type layers differ by more than that among themselves. Within one study, the difference between two contacts was 1.00 eV off, which is worse than the 0.42 eV of predicting none. AlGaN₂, BN, most compounds and interface energies are unchecked. That comparison came before the search was made to favour stoichiometric faces, and a rerun of most of its cases was still worse than predicting none. The calculated gaps of GaN and AlN are 3.15 and 5.61 eV, against a measured 3.43 (Liu et al., MRS Proceedings) and 6.02 (Physical Review B 82, 075208, 2010). So these values are this method's, and aren't known to be a real contact's.", "properties": {}}, "notes": ["across this face the ordered alloy is a stack of pure planes, and each face is tried with only three of its four endings, so which parent compound's layer the contact meets, and a surplus of up to a plane, needn't be a preference", "on this polar face the barrier is rough, as the potential's slope in the semiconductor's middle is followed in a straight line to the face", "every interface is clean and at 0 K; the search lets the outer 3 to 4 Å of each crystal mix, which for a reactive metal can take up most or all of the contact, as that may be only 11 Å thick", "the search is short and can miss the lowest arrangement, and the barriers have no image lowering or band bending", "the k-mesh is shifted to leave out the zone's centre, so states at a band's very edge aren't sampled; a negative barrier means that the Fermi level lies in the band, and its size is rough", "VASP supplied the band edges' small steps from the k-mesh to the true extrema, and the spin–orbit shift", "the two mixed elements' chemical potentials differ as the energies of formation of AlN and GaN do, or as nearly as the contact allows", "in choosing the cells, any more or less N than a stoichiometric face has was priced at whichever end of the semiconductor's range of chemical potentials favours it least", "AlGaN₂ is an ordered crystal, which stands for the alloy with equal parts", "the search could add or remove outer atoms, so the element that meets the contact needn't be the one that usually ends this face"], "electron_barrier_eV": 1.66, "hole_barrier_eV": 2.53, "hse06_band_gap_eV": 4.18, "interface_energy_J_per_m2": 1.92, "interface_energy_with_no_reservoir_J_per_m2": 2.2, "values_are": "means over the cells", "cells_without_a_result": 0, "barrier_standard_error_eV": 0.23, "barrier_standard_error_is": "from these cells' scatter", "chemical_potentials_against_the_elements_eV": {"Al": -2.6, "Ga": -0.65, "N": -0.65, "V": -0.83, "Rh": -0.28}, "cells": [{"contact_face": "(111)", "contact_strains_percent": [2.1, 2.1], "area_angstrom2": 25.7, "formula": "Al12Ga12N24Rh21V7", "electron_barrier_eV": 1.43, "hole_barrier_eV": 2.75, "interface_energy_J_per_m2": 1.86, "rough_electron_barrier_at_the_opposite_face_eV": 2.56, "k_mesh": [6, 6, 1], "largest_force_eV_per_angstrom": 0.09, "relaxation_settled": true, "thickest_mixed_layer_angstrom": 0.0, "contact_atoms": 28, "contact_atoms_over_3.6_angstrom_from_the_semiconductors": 20, "structure_from_the_learned_potential": {"lattice_angstrom": [[4.718, 2.724, 0.0], [-4.718, 2.724, 0.0], [-1.57, -0.916, 35.664]], "species": ["V", "Rh", "Rh", "Rh", "Rh", "Rh", "Rh", "V", "N", "Ga", "Ga", "Ga", "N", "N", "Al", "Al", "Al", "N", "N", "N", "Ga", "Ga", "Ga", "N", "N", "N", "Al", "Al", "Al", "N", "N", "N", "Ga", "Ga", "Ga", "N", "N", "N", "Al", "Al", "Al", "N", "N", "N", "Ga", "Ga", "Ga", "N", "N", "N", "Al", "Al", "Al", "N", "N", "N", "V", "Rh", "Rh", "Rh", "Rh", "Rh", "Rh", "V", "V", "Rh", "Rh", "Rh", "V", "Rh", "Rh", "Rh", "V", "Rh", "Rh", "Rh"], "cartesian_positions_angstrom": [[-4.722, 2.742, -12.334], [-2.305, 1.339, -12.479], [-2.418, 4.063, -12.48], [-0.002, 2.8, -12.479], [-3.168, 2.662, -10.341], [-0.718, 1.394, -10.338], [-0.842, 4.152, -10.34], [1.572, 2.73, -10.455], [1.572, 2.723, -7.332], [-1.547, 0.897, -7.982], [-3.166, 3.614, -7.983], [-0.004, 3.656, -7.984], [-1.573, 2.724, -7.284], [0.0, -0.002, -7.23], [-1.572, 2.724, -5.382], [0.0, -0.001, -5.358], [1.573, 2.724, -5.399], [-3.142, 3.637, -4.811], [-1.58, 0.908, -4.812], [0.002, 3.624, -4.811], [-3.145, 3.632, -2.846], [-1.573, 0.908, -2.846], [0.0, 3.632, -2.846], [-1.573, 2.724, -2.178], [0.0, 0.0, -2.178], [1.573, 2.724, -2.178], [-1.573, 2.724, -0.286], [0.0, 0.0, -0.286], [1.573, 2.724, -0.286], [-3.145, 3.632, 0.286], [-1.573, 0.908, 0.286], [0.0, 3.632, 0.286], [-3.145, 3.632, 2.252], [-1.573, 0.908, 2.252], [0.0, 3.632, 2.252], [-1.573, 2.724, 2.919], [0.0, 0.0, 2.919], [1.573, 2.724, 2.919], [-1.572, 2.725, 4.803], [0.001, -0.0, 4.803], [1.574, 2.725, 4.804], [-3.147, 3.632, 5.394], [-1.571, 0.909, 5.394], [-0.0, 3.63, 5.394], [-3.153, 3.636, 7.342], [-0.0, 3.626, 7.342], [-1.567, 0.914, 7.343], [1.585, 2.731, 8.026], [-0.003, 5.434, 8.027], [-1.586, 2.734, 8.027], [1.635, 2.757, 9.9], [-0.002, 5.38, 9.901], [-1.629, 2.761, 9.902], [-1.494, 0.962, 10.478], [0.01, 3.537, 10.479], [1.486, 0.95, 10.478], [0.019, 1.822, 11.993], [2.496, 3.272, 12.488], [0.016, 4.378, 12.494], [-2.503, 3.248, 12.489], [1.559, 1.945, 14.562], [-0.679, 0.392, 14.574], [-0.9, 3.111, 14.573], [-3.145, 1.818, 14.552], [3.148, 1.819, 16.636], [0.827, 0.487, 16.73], [-1.564, 1.767, 16.734], [0.742, 3.198, 16.729], [0.001, 1.819, 18.906], [2.322, 3.162, 18.881], [-0.001, 4.581, 18.877], [-2.328, 3.159, 18.881], [-3.14, 1.819, 20.946], [-0.738, 3.206, 21.028], [1.571, 1.763, 21.03], [-0.832, 0.486, 21.029]]}, "structure_relaxed_in_r2scan": {"lattice_angstrom": [[4.718, 2.724, 0.0], [-4.718, 2.724, 0.0], [-1.566, -0.906, 35.685]], "species": ["V", "Rh", "Rh", "Rh", "Rh", "Rh", "Rh", "V", "N", "Ga", "Ga", "Ga", "N", "N", "Al", "Al", "Al", "N", "N", "N", "Ga", "Ga", "Ga", "N", "N", "N", "Al", "Al", "Al", "N", "N", "N", "Ga", "Ga", "Ga", "N", "N", "N", "Al", "Al", "Al", "N", "N", "N", "Ga", "Ga", "Ga", "N", "N", "N", "Al", "Al", "Al", "N", "N", "N", "V", "Rh", "Rh", "Rh", "Rh", "Rh", "Rh", "V", "V", "Rh", "Rh", "Rh", "V", "Rh", "Rh", "Rh", "V", "Rh", "Rh", "Rh"], "cartesian_positions_angstrom": [[-4.736, 2.736, -12.312], [-2.335, 1.348, -12.492], [-2.407, 4.066, -12.49], [-0.004, 2.768, -12.487], [-3.177, 2.677, -10.346], [-0.756, 1.379, -10.345], [-0.835, 4.13, -10.343], [1.58, 2.72, -10.486], [1.574, 2.726, -7.321], [-1.546, 0.899, -7.982], [-3.165, 3.62, -7.986], [0.0, 3.661, -7.986], [-1.57, 2.727, -7.283], [0.002, 0.002, -7.226], [-1.572, 2.725, -5.387], [0.002, 0.001, -5.361], [1.574, 2.725, -5.402], [-3.14, 3.639, -4.805], [-1.578, 0.91, -4.805], [0.004, 3.626, -4.805], [-3.145, 3.632, -2.846], [-1.573, 0.908, -2.846], [0.0, 3.632, -2.846], [-1.573, 2.724, -2.178], [0.0, 0.0, -2.178], [1.573, 2.724, -2.178], [-1.573, 2.724, -0.286], [0.0, 0.0, -0.286], [1.573, 2.724, -0.286], [-3.145, 3.632, 0.286], [-1.573, 0.908, 0.286], [0.0, 3.632, 0.286], [-3.145, 3.632, 2.252], [-1.573, 0.908, 2.252], [0.0, 3.632, 2.252], [-1.573, 2.724, 2.919], [0.0, 0.0, 2.919], [1.573, 2.724, 2.919], [-1.573, 2.724, 4.806], [-0.0, -0.001, 4.806], [1.573, 2.724, 4.806], [-3.147, 3.632, 5.39], [-1.571, 0.909, 5.39], [0.0, 3.63, 5.389], [-3.151, 3.634, 7.343], [0.001, 3.626, 7.343], [-1.567, 0.911, 7.343], [1.583, 2.728, 8.012], [-0.001, 5.436, 8.014], [-1.581, 2.73, 8.013], [1.633, 2.754, 9.898], [-0.003, 5.383, 9.901], [-1.627, 2.759, 9.9], [-1.507, 0.955, 10.463], [0.009, 3.55, 10.467], [1.499, 0.942, 10.464], [0.008, 1.828, 11.999], [2.531, 3.295, 12.499], [0.021, 4.342, 12.501], [-2.541, 3.258, 12.498], [1.576, 1.926, 14.587], [-0.695, 0.39, 14.597], [-0.89, 3.134, 14.595], [-3.146, 1.819, 14.515], [3.144, 1.811, 16.651], [0.821, 0.492, 16.749], [-1.568, 1.775, 16.745], [0.743, 3.196, 16.742], [-0.003, 1.827, 18.903], [2.331, 3.171, 18.899], [0.005, 4.57, 18.898], [-2.336, 3.162, 18.903], [-3.131, 1.811, 20.968], [-0.767, 3.2, 21.047], [1.566, 1.792, 21.045], [-0.816, 0.467, 21.046]]}}, {"contact_face": "(100)", "contact_strains_percent": [2.1, -1.8], "area_angstrom2": 42.8, "formula": "Al20Ga21N43Rh30V12", "electron_barrier_eV": 1.88, "hole_barrier_eV": 2.3, "interface_energy_J_per_m2": 1.98, "rough_electron_barrier_at_the_opposite_face_eV": 1.43, "k_mesh": [6, 4, 1], "largest_force_eV_per_angstrom": 0.08, "relaxation_settled": true, "thickest_mixed_layer_angstrom": 0.0, "contact_atoms": 42, "contact_atoms_over_3.6_angstrom_from_the_semiconductors": 24, "structure_from_the_learned_potential": {"lattice_angstrom": [[4.718, 2.724, 0.0], [-6.291, 5.448, 0.0], [-2.195, -1.608, 34.694]], "species": ["Rh", "Rh", "Rh", "Rh", "Rh", "Rh", "Rh", "Rh", "V", "V", "V", "Rh", "N", "N", "N", "Ga", "Ga", "Ga", "Ga", "N", "N", "N", "N", "N", "Ga", "Ga", "Al", "Al", "Al", "Al", "Al", "N", "N", "N", "N", "N", "Ga", "Ga", "Ga", "Ga", "Ga", "N", "N", "N", "N", "N", "Al", "Al", "Al", "Al", "Al", "N", "N", "N", "N", "N", "Ga", "Ga", "Ga", "Ga", "Ga", "N", "N", "N", "N", "N", "Al", "Al", "Al", "Al", "Al", "N", "N", "N", "N", "N", "Ga", "Ga", "Ga", "Ga", "Ga", "N", "N", "N", "N", "N", "Al", "Al", "Al", "Al", "Al", "N", "N", "N", "N", "N", "Rh", "V", "Rh", "Rh", "V", "V", "Rh", "Rh", "Rh", "Rh", "Rh", "Rh", "V", "V", "V", "Rh", "Rh", "Rh", "Rh", "Rh", "Rh", "Rh", "Rh", "Rh", "V", "V", "V", "Rh", "Rh", "Rh"], "cartesian_positions_angstrom": [[-0.758, 2.037, -12.995], [-5.719, 5.244, -12.981], [-3.374, 6.611, -13.025], [1.619, 3.413, -13.017], [-2.061, 4.347, -12.794], [0.318, 5.684, -12.71], [-1.787, 6.43, -10.963], [-0.024, 3.488, -10.915], [-3.883, 4.913, -11.008], [-2.414, 2.413, -10.97], [2.217, 2.29, -10.829], [-0.052, 0.873, -10.619], [2.85, 3.722, -9.826], [-4.508, 6.244, -9.816], [-3.114, 3.694, -9.766], [-0.109, 5.453, -9.712], [3.101, 3.639, -7.892], [-4.714, 6.33, -7.883], [-3.061, 3.679, -7.813], [0.002, 5.437, -7.376], [-0.024, 0.007, -7.283], [1.55, 2.702, -7.271], [-1.534, 2.715, -7.252], [-3.129, 5.478, -7.23], [-1.66, 6.418, -8.034], [0.01, 3.502, -8.109], [-3.137, 5.461, -5.342], [-1.554, 2.722, -5.357], [-0.006, 5.439, -5.421], [-0.003, -0.007, -5.37], [1.56, 2.727, -5.37], [-4.724, 6.356, -4.816], [-3.15, 3.626, -4.842], [-1.558, 6.353, -4.817], [3.143, 3.626, -4.819], [0.001, 3.643, -4.814], [-4.718, 6.356, -2.846], [-3.145, 3.632, -2.846], [-1.573, 6.356, -2.846], [3.145, 3.632, -2.846], [0.0, 3.632, -2.846], [-3.145, 5.448, -2.178], [-1.573, 2.724, -2.178], [0.0, 5.448, -2.178], [0.0, 0.0, -2.178], [1.573, 2.724, -2.178], [-3.145, 5.448, -0.286], [-1.573, 2.724, -0.286], [0.0, 5.448, -0.286], [0.0, 0.0, -0.286], [1.573, 2.724, -0.286], [-4.718, 6.356, 0.286], [-3.145, 3.632, 0.286], [-1.573, 6.356, 0.286], [3.145, 3.632, 0.286], [0.0, 3.632, 0.286], [-4.718, 6.356, 2.252], [-3.145, 3.632, 2.252], [-1.573, 6.356, 2.252], [3.145, 3.632, 2.252], [0.0, 3.632, 2.252], [-3.145, 5.448, 2.919], [-1.573, 2.724, 2.919], [0.0, 5.448, 2.919], [0.0, 0.0, 2.919], [1.573, 2.724, 2.919], [-3.146, 5.452, 4.806], [-1.57, 2.726, 4.806], [-0.002, 5.452, 4.809], [0.004, -0.003, 4.806], [1.575, 2.72, 4.809], [-4.72, 6.349, 5.408], [-3.146, 3.639, 5.382], [-1.58, 6.358, 5.409], [3.151, 3.628, 5.383], [0.004, 3.634, 5.383], [-3.148, 3.647, 7.326], [3.156, 3.623, 7.327], [0.013, 3.641, 7.332], [-4.722, 6.342, 7.369], [-1.586, 6.362, 7.37], [-1.579, 2.722, 7.968], [1.589, 2.719, 7.998], [0.004, 5.467, 7.998], [4.706, 2.726, 8.081], [-3.152, 5.438, 8.08], [-1.522, 2.753, 9.82], [1.581, 2.76, 9.873], [0.035, 5.437, 9.874], [-3.139, 5.432, 9.973], [4.706, 2.738, 9.977], [0.013, 3.639, 10.295], [-1.535, 6.317, 10.503], [1.557, 0.958, 10.514], [3.091, 3.712, 10.523], [-3.101, 3.544, 10.53], [-0.005, 3.633, 12.353], [-2.498, 2.212, 12.311], [-3.663, 4.495, 12.384], [3.601, 2.794, 12.399], [-1.406, 5.956, 12.427], [1.285, 1.303, 12.436], [-5.548, 4.993, 14.194], [-3.19, 6.357, 14.198], [-1.882, 4.062, 14.222], [-0.587, 1.821, 14.24], [0.459, 5.424, 14.261], [1.766, 3.171, 14.282], [-2.413, 2.276, 16.182], [1.242, 1.354, 16.202], [-1.356, 5.878, 16.186], [-0.078, 3.617, 16.119], [3.63, 2.714, 16.133], [-3.728, 4.542, 16.114], [-0.584, 1.818, 18.022], [-3.198, 6.341, 17.994], [0.479, 5.447, 17.993], [-1.884, 4.088, 17.998], [1.766, 3.174, 18.004], [-5.545, 4.983, 18.011], [-2.443, 2.238, 19.966], [1.256, 1.364, 19.878], [-1.386, 5.85, 20.022], [-0.069, 3.687, 19.929], [3.606, 2.703, 19.856], [-3.665, 4.511, 19.92]]}, "structure_relaxed_in_r2scan": {"lattice_angstrom": [[4.718, 2.724, 0.0], [-6.291, 5.448, 0.0], [-2.259, -1.595, 34.683]], "species": ["Rh", "Rh", "Rh", "Rh", "Rh", "Rh", "Rh", "Rh", "V", "V", "V", "Rh", "N", "N", "N", "Ga", "Ga", "Ga", "Ga", "N", "N", "N", "N", "N", "Ga", "Ga", "Al", "Al", "Al", "Al", "Al", "N", "N", "N", "N", "N", "Ga", "Ga", "Ga", "Ga", "Ga", "N", "N", "N", "N", "N", "Al", "Al", "Al", "Al", "Al", "N", "N", "N", "N", "N", "Ga", "Ga", "Ga", "Ga", "Ga", "N", "N", "N", "N", "N", "Al", "Al", "Al", "Al", "Al", "N", "N", "N", "N", "N", "Ga", "Ga", "Ga", "Ga", "Ga", "N", "N", "N", "N", "N", "Al", "Al", "Al", "Al", "Al", "N", "N", "N", "N", "N", "Rh", "V", "Rh", "Rh", "V", "V", "Rh", "Rh", "Rh", "Rh", "Rh", "Rh", "V", "V", "V", "Rh", "Rh", "Rh", "Rh", "Rh", "Rh", "Rh", "Rh", "Rh", "V", "V", "V", "Rh", "Rh", "Rh"], "cartesian_positions_angstrom": [[-0.736, 2.041, -12.985], [-5.709, 5.268, -12.954], [-3.348, 6.625, -13.013], [1.639, 3.43, -13.015], [-2.045, 4.355, -12.795], [0.337, 5.713, -12.676], [-1.815, 6.428, -10.919], [-0.053, 3.46, -10.88], [-3.834, 4.89, -10.979], [-2.365, 2.436, -10.922], [2.115, 2.279, -10.82], [-0.1, 0.828, -10.55], [2.784, 3.689, -9.825], [-4.54, 6.211, -9.83], [-3.079, 3.705, -9.744], [-0.091, 5.457, -9.778], [3.095, 3.637, -7.891], [-4.718, 6.331, -7.887], [-3.077, 3.675, -7.793], [0.001, 5.443, -7.342], [-0.028, 0.002, -7.29], [1.542, 2.703, -7.271], [-1.536, 2.715, -7.25], [-3.128, 5.486, -7.235], [-1.654, 6.413, -8.095], [-0.0, 3.527, -8.123], [-3.138, 5.464, -5.354], [-1.556, 2.722, -5.364], [-0.01, 5.441, -5.42], [-0.006, -0.011, -5.384], [1.554, 2.727, -5.379], [-4.727, 6.356, -4.81], [-3.148, 3.63, -4.826], [-1.563, 6.355, -4.806], [3.141, 3.624, -4.813], [-0.002, 3.641, -4.803], [-4.718, 6.356, -2.846], [-3.145, 3.632, -2.846], [-1.573, 6.356, -2.846], [3.145, 3.632, -2.846], [0.0, 3.632, -2.846], [-3.145, 5.448, -2.178], [-1.573, 2.724, -2.178], [0.0, 5.448, -2.178], [0.0, 0.0, -2.178], [1.573, 2.724, -2.178], [-3.145, 5.448, -0.286], [-1.573, 2.724, -0.286], [0.0, 5.448, -0.286], [0.0, 0.0, -0.286], [1.573, 2.724, -0.286], [-4.718, 6.356, 0.286], [-3.145, 3.632, 0.286], [-1.573, 6.356, 0.286], [3.145, 3.632, 0.286], [0.0, 3.632, 0.286], [-4.718, 6.356, 2.252], [-3.145, 3.632, 2.252], [-1.573, 6.356, 2.252], [3.145, 3.632, 2.252], [0.0, 3.632, 2.252], [-3.145, 5.448, 2.919], [-1.573, 2.724, 2.919], [0.0, 5.448, 2.919], [0.0, 0.0, 2.919], [1.573, 2.724, 2.919], [-3.139, 5.443, 4.81], [-1.563, 2.717, 4.814], [0.005, 5.442, 4.815], [0.009, -0.011, 4.811], [1.582, 2.713, 4.815], [-4.711, 6.341, 5.394], [-3.138, 3.63, 5.375], [-1.57, 6.349, 5.398], [3.159, 3.62, 5.379], [0.012, 3.625, 5.38], [-3.132, 3.625, 7.33], [3.173, 3.603, 7.338], [0.027, 3.618, 7.343], [-4.704, 6.326, 7.36], [-1.564, 6.344, 7.367], [-1.564, 2.703, 7.957], [1.604, 2.693, 7.987], [0.022, 5.444, 7.987], [4.736, 2.705, 8.055], [-3.132, 5.424, 8.051], [-1.503, 2.717, 9.831], [1.612, 2.73, 9.883], [0.061, 5.407, 9.882], [-3.102, 5.404, 9.952], [4.73, 2.716, 9.972], [0.039, 3.61, 10.284], [-1.511, 6.298, 10.479], [1.59, 0.913, 10.541], [3.14, 3.661, 10.459], [-3.082, 3.537, 10.51], [-0.027, 3.595, 12.365], [-2.502, 2.297, 12.367], [-3.753, 4.553, 12.356], [3.538, 2.838, 12.43], [-1.446, 6.039, 12.407], [1.239, 1.354, 12.45], [-5.588, 5.036, 14.21], [-3.23, 6.395, 14.212], [-1.93, 4.109, 14.18], [-0.632, 1.853, 14.283], [0.433, 5.464, 14.216], [1.731, 3.205, 14.303], [-2.459, 2.319, 16.181], [1.212, 1.383, 16.205], [-1.408, 5.915, 16.205], [-0.122, 3.674, 16.126], [3.582, 2.753, 16.155], [-3.758, 4.562, 16.117], [-0.617, 1.854, 18.03], [-3.23, 6.372, 17.991], [0.44, 5.489, 17.999], [-1.92, 4.124, 18.0], [1.73, 3.221, 18.016], [-5.577, 5.024, 18.005], [-2.505, 2.249, 19.97], [1.165, 1.382, 19.908], [-1.467, 5.868, 20.083], [-0.083, 3.74, 19.939], [3.582, 2.731, 19.856], [-3.681, 4.553, 19.932]]}}], "notes_on_the_results": {"notes": ["the search could add or remove atoms at the chemical potentials given, as if from a reservoir, and the interface energy includes what that gained; had the two crystals been their only source, with pure elements left over or the alloy's proportions shifted, the same cells would give 2.20 J/m², or less if those elements reacted in turn"]}, "run_times": ["structure search with the learned potential PET-MAD, 2 runs (76 to 126 atoms): 544 to 962 s each on 16 vCPUs (AMD EPYC).", "r²SCAN relaxation in our DFT code, 2 runs (76 to 126 atoms): 110 to 288 s each on 16 vCPUs (AMD EPYC).", "r²SCAN single point in our DFT code (76 atoms): 378 s on 16 vCPUs (AMD EPYC).", "r²SCAN single point in our DFT code (126 atoms): 153 s on 16 vCPUs (AMD EPYC)."]}